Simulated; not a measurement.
{"formula": "Ca2Bi10O17", "space_group": "Cm", "property": "one free layer's structure and bands, and the energy to peel it off the crystal", "method": {"name": "r²SCAN+rVV10, with HSE06 for the gap that is marked so", "program": "dft", "known_error": "In our tests its exfoliation energies lay within the wide scatter of measurements for three crystals and 35% under the one measurement for a fourth, the gaps of 11 monolayers were on average a fifth narrower than tunnelling spectra give on a substrate (which itself narrows them), and the ionisation energies of three dichalcogenides were within 0.15 eV of the usual values on a substrate, so that with the narrow gaps their affinities came out 0.4 to 0.6 eV too large, while wide-gap BN's ionisation energy was 1.5 eV too small. Those tests were all without HSE06."}, "notes": ["Here k is in the reciprocal vectors of the layer's cell.", "The layer is polar, so its ionisation energies and affinities are for its lower face and then its upper one, by the heights in its structure.", "The layer's other figures leave out spin–orbit coupling.", "The layer was relaxed with about 14 Å of vacuum between its images, keeping its symmetry, and wasn't tested for distortions or unstable vibrations. Its cell is converged to about 0.3% by its stress, with any steps made between relaxations in fixed cells.", "The space group and the ground state are the bulk crystal's, as are the sizes of the errors in the later notes, though their warnings about the method hold for the layer too.", "The remaining notes are on the crystal's structure and ground state.", "The gap in r²SCAN+rVV10 is typically 20 to 30% too narrow, by our tests."], "caution": "Some of these results are doubtful; see the notes after them.", "values": {"exfoliation_energy_meV_per_Å2": null, "exfoliation_energy_without_relaxing_the_layer_meV_per_Å2": 31.1, "layer_band_gap_eV": null, "layer_spacing_in_the_crystal_Å": 9.27, "shortest_contact_between_layers_Å": 3.04}, "structure": {"free_layer": {"layer_group_in_its_standard_setting": "cm11", "cell": {"a": 7.583, "b": 7.583, "gamma": 111.81}, "columns": ["element", "x", "y", "height_Å"], "atoms": [["Ca", 0.5113, 0.4887, -0.215], ["Ca", 0.9999, 0.0001, -0.01], ["Bi", 0.8613, 0.1386, -3.28], ["Bi", 0.3599, 0.6401, -3.267], ["Bi", 0.3329, 0.1653, -3.052], ["Bi", 0.8347, 0.6671, -3.052], ["Bi", 0.0216, 0.513, 0.08], ["Bi", 0.487, 0.9784, 0.08], ["Bi", 0.6991, 0.3009, 2.835], ["Bi", 0.1533, 0.8467, 2.9], ["Bi", 0.2069, 0.3723, 2.988], ["Bi", 0.6277, 0.7931, 2.988], ["O", 0.1695, 0.3343, -3.436], ["O", 0.6657, 0.8305, -3.436], ["O", 0.0324, 0.9676, -3.198], ["O", 0.527, 0.4731, -2.766], ["O", 0.8447, 0.1553, -1.276], ["O", 0.3273, 0.6727, -1.272], ["O", 0.3133, 0.1564, -1.025], ["O", 0.8436, 0.6867, -1.025], ["O", 0.6863, 0.3137, 0.78], ["O", 0.1816, 0.8184, 0.796], ["O", 0.2236, 0.386, 0.951], ["O", 0.614, 0.7764, 0.951], ["O", 0.9819, 0.0181, 2.267], ["O", 0.4694, 0.0185, 2.371], ["O", 0.9815, 0.5306, 2.371], ["O", 0.5335, 0.4665, 2.998], ["O", 0.3311, 0.6689, 3.436]], "relaxed_in": "r²SCAN+rVV10"}, "bulk_crystal": {"cell": {"a": 13.419, "b": 8.014, "c": 9.525, "beta": 103.23}, "sites": [["Ca", "2a", 0, 0, 0], ["Ca", "2a", 0.5017, 0, 0.0031], ["Bi", "2a", 0.1204, 0, 0.6908], ["Bi", "2a", 0.4016, 0, 0.3582], ["Bi", "2a", 0.621, 0, 0.682], ["Bi", "2a", 0.9223, 0, 0.3465], ["Bi", "4b", 0.1457, 0.2457, 0.3308], ["Bi", "4b", 0.2501, 0.2565, -0.0026], ["Bi", "4b", 0.3641, 0.2327, 0.6902], ["O", "2a", 0.0566, 0, 0.277], ["O", "2a", 0.1634, 0, 0.9174], ["O", "2a", 0.2762, 0, 0.6397], ["O", "2a", 0.3719, 0, 0.1427], ["O", "2a", 0.4733, 0, 0.7335], ["O", "2a", 0.6697, 0, 0.9123], ["O", "2a", 0.6761, 0, 0.3899], ["O", "2a", 0.851, 0, 0.1319], ["O", "2a", 0.9578, 0, 0.7416], ["O", "4b", 0.1002, 0.2732, 0.1129], ["O", "4b", 0.1967, 0.2575, 0.7425], ["O", "4b", 0.3959, 0.2389, 0.912], ["O", "4b", 0.4964, 0.22, 0.3883]], "relaxed_in": "r²SCAN+rVV10", "starting_structure": "a calculated one from the Materials Project"}}, "ground_state": {"method": "r²SCAN+rVV10", "program": "dft", "energy_above_hull_meV_per_atom": 92, "magnetic_order": "none"}, "notes_on_the_results": {"notes": ["As the free layer relaxes it breaks or forms bonds (Bi–O goes from 3.63 to 2.16 Å), so it's no longer the crystal's layer. So the relaxed layer's figures are unreliable, and none is given as a value. Its structure is given as its runs left it.", "The layer changes its shape when it's freed, with atoms moving by up to 1.3 Å.", "The layer's gap comes out indirect, with its valence top at a point near k = (0.23, 0.23) and its conduction bottom at k = (0.5, −0.5), but by under 0.1 eV, too little for the method to settle.", "In HSE06, by the DFT code, at the same positions and without spin–orbit coupling or a dipole correction, the layer's gap is 3.08 eV, direct or nearly so. The crystal's gap in HSE06 is 2.14 eV.", "In the DFT code's r²SCAN+rVV10, with no dipole correction, the layer's gap is 2.35 eV with spin–orbit coupling and 2.39 eV without.", "The shortest contact between the crystal's layers is Bi–O, which may be partly a chemical bond, unlike those in the van der Waals crystals of our tests.", "The remaining notes are on the crystal's structure and ground state.", "The crystal's relaxation moved far from the starting structure.", "Started from a learned potential's guess instead, DFT relaxes the crystal into another form, with space group Cm and 17.61 Å³ per atom, which is 22 meV per atom lower, and which the energy above the hull doesn't count."]}, "run_times": {"this_property": ["r²SCAN+rVV10 single point, 6 runs (29 atoms, 3×3×3 k-mesh): 10 to 18 s each on 16 vCPUs, summing to 85 s.", "r²SCAN+rVV10 single point, 3 runs (29 atoms, 9 k-points, cell with vacuum): 32 to 42 s each on 4 vCPUs (AMD EPYC), summing to 1.8 min.", "r²SCAN+rVV10 relaxation in a fixed cell, 8 runs (29 atoms, 9 k-points, cell with vacuum): from 15 s (7 steps) to 41 s (10 steps) on 16 vCPUs, summing to 3.6 min.", "r²SCAN+rVV10 single point with band energies, 6 runs (29 atoms, 9 k-points, cell with vacuum): from 22 s (bands at 16 k-points) to 58 s (bands at 18 k-points) on 16 vCPUs, summing to 3.8 min.", "HSE06 single point with band energies (29 atoms, 9 k-points, bands at 4 k-points, cell with vacuum): 57 s on 32 vCPUs (AMD EPYC).", "HSE06 single point with band energies (29 atoms, 18 k-points, bands at 1 k-point): 47 s on 16 vCPUs (AMD EPYC).", "r²SCAN+rVV10+SOC single point with band energies (29 atoms, 9 k-points, bands at 14 k-points, cell with vacuum): 58 s on 16 vCPUs (AMD EPYC).", "Together these used 3.5 vCPU-hours."]}}